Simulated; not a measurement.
{"formula": "Sr3La(CN2)2F5", "space_group": "Cm", "property": "barrier to an ion's migration", "of": {"ion": "F", "charge": -1, "mechanism": "vacancy", "path": "the easiest"}, "method": {"name": "HSE06 in a supercell, on paths from nudged elastic bands in the learned potential PET-MAD", "program": "The DFT code, with UPET 0.3.1 and ASE 3.30 for the paths", "known_error": "In our tests on 21 barriers of charged defects in insulators, nearly all of them vacancies, HSE06 missed the measured one by 0.16 eV on average and was too low in 17, where r²SCAN missed by 0.13 eV."}, "notes": ["The barrier is the least energy, above the lowest form of one isolated vacancy, at which the hops that were found join into an endless path. The energy to make the vacancy, its binding to other defects, and zero-point motion are left out.", "The potential's own figures and the size corrections come from structures that the learned potential PET-MAD relaxed and DFT didn't. The potential was trained on r²SCAN, and has no notion of charge.", "Each energy has its own size correction, for the strain between the defect and its periodic copies, which the potential finds in a cell of 300 atoms.", "HSE06 samples the supercell's whole zone with one special k-point.", "The limiting hop is that of DFT's path, and needn't be the one that sets the potential's own barrier.", "An element's sites are numbered in the order in which the structure lists them.", "The search follows a limited number of forms and hops, and can miss a lower path.", "Fixed settings of the search for hops, unless a run says otherwise: BFGS relaxes the defect's forms to 0.015 eV/Å or for 150 steps, whichever comes first. Each hop is first relaxed halfway along, in up to 5 of the roomiest ways past the atoms in between. Only hops that may bear on a barrier, and a few more, get a band, by one of those ways. Another way gets one only if its middle lies below that band's top, so a lower way can be missed. A band starts with 5 to 9 images between its ends, and has springs of 1 eV/Å² and the improved tangent. FIRE moves it to 0.3 eV/Å or for 25 steps, and then, with its top image climbing and looser limits for the others, to 0.04 eV/Å or for 80 steps. A band that passes a resting place is split there. A top image that hasn't settled is then moved on its own, by BFGS. A hop is given up if its ends relax to other places, if over 0.12 eV/Å is left on its top image, or if an atom jumps over 2.2 Å between images. In a larger cell BFGS relaxes each form and saddle to 0.01 eV/Å or for 110 steps, with a saddle kept from moving along its unstable mode, or along its band if none is found. It counts as lost there if its fastest atom's distance to one of its 4 nearest neighbours changes by over 0.3 Å. Any band still running 120 minutes into the search is stopped, and so is any relaxation at 180 minutes.", "Fixed settings of the denser bands in PET-MAD: up to 12 hops that still have no saddle, and may decide the easiest path or the barrier that was asked for, get such bands from two starts, and keep the lower. Those have 7 to 35 images between their ends, whatever number the run has set, and springs of 5 eV/Å². FIRE moves them whole for up to 250 steps, and only then do their top images climb, by BFGS. They are given up 220 minutes into the search, and in this potential the search's other two limits on time are 180 minutes longer than usual.", "Fixed settings of DFT's correction of a hop: it takes up to 10 quasi-Newton steps, which start from the potential's force constants and move no atom over 0.2 Å. They end once the next is predicted to change the energy by under 0.02 eV, or 0.06 after the last that is allowed, and that change is added. A saddle whose first forces reach 0.15 eV/Å (rms) is also tested by a step off it, if any step is left. HSE06 takes its own such steps after the semilocal functional's, from that one's geometry and force constants wherever it has settled the cell.", "The remaining notes are on the crystal's structure and ground state.", "The gap in r²SCAN is typically 20 to 30% too narrow, by our tests."], "values": {"barrier_eV": 0.64, "path_crosses_the_crystal": "along a", "hops_calculated_in_DFT": [{"between": "F1 and F4", "length_Å": 2.81, "direction": "in the ab plane", "saddle_above_the_lowest_form_eV": 0.52}, {"between": "F3 and F4", "length_Å": 2.75, "direction": "along ⟨1 1 −2⟩", "saddle_above_the_lowest_form_eV": 0.62}, {"between": "F1 and F3", "length_Å": 2.92, "direction": "along [201]", "saddle_above_the_lowest_form_eV": 0.64}], "energy_above_the_lowest_form_eV": {"F1": 0.0, "F3": 0.16, "F2": 0.17, "F4": 0.42}, "neighbours_of_the_moving_ion": {"at_the_limiting_saddle": "2 Sr at 2.36 Å and 1 La at 2.60 Å", "nearest_other_atom_there": "N at 2.61 Å", "nearest_Sr_there_had_they_not_moved": "2.19 Å", "nearest_Sr_when_it_is_on_its_lattice_site": "3 at 2.48 Å"}, "size_correction_in_the_barrier_eV": 0.0, "by_the_learned_potential_alone": {"barrier_eV": 0.73, "energies_along_the_limiting_hop_without_size_correction_eV": [0.0, 0.2, 0.45, 0.63, 0.72, 0.5, 0.28], "limiting_hop_bows_by_Å": 0.4}}, "structure": {"cell": {"a": 6.573, "b": 11.541, "c": 6.548, "beta": 119.81}, "sites": [["Sr", "2a", 0, 0, 0], ["Sr", "4b", 0.1735, 0.3418, 0.3314], ["La", "2a", 0.3319, 0, 0.6646], ["C", "4b", 0.1861, 0.2486, 0.8235], ["N", "4b", 0.1132, 0.3363, 0.7015], ["N", "4b", 0.2604, 0.1604, 0.9427], ["F", "2a", 0.4129, 0, 0.3367], ["F", "2a", 0.6592, 0, 0.0682], ["F", "2a", 0.924, 0, 0.5884], ["F", "4b", 0.061, 0.1383, 0.336]], "relaxed_in": "r²SCAN", "starting_structure": "a calculated one from the Materials Project"}, "ground_state": {"method": "r²SCAN", "program": "dft", "energy_above_hull_meV_per_atom": 0, "magnetic_order": "none"}, "notes_on_the_results": {"notes": ["The supercell has 75 atoms and repeats every 10.4 Å, with the crystal's lattice held. The vacancy is made by removing F⁻, against a uniform background charge, so no polaron goes with it. The lattice is r²SCAN's, and HSE06's own could give another barrier. The potential has no notion of charge, so its own energies may be those of another charge.", "As the potential relaxes it, without DFT, the vacancy is lowest at F1. It is 0.26 eV higher at F3, 0.28 eV higher at F2 and 0.40 eV higher at F4.", "For comparison, r²SCAN by the DFT code puts the limiting saddle 0.72 eV above the same form of the vacancy, with the same correction for the cell's size, where HSE06 has 0.64.", "On the vacancy as r²SCAN had relaxed it, HSE06 found forces of 0.24 eV/Å (rms), and took 1 step, which moved atoms by up to 0.04 Å. On the saddle as r²SCAN had relaxed it, HSE06 found forces of 0.23 eV/Å (rms), and took 1 step, which moved atoms by up to 0.04 Å.", "Of 24 candidate hops, the potential has a finished band for 16. With no correction for the cell's size, it has the limiting hop's top at 0.72 eV. The lowest hops that this calculation left to the potential are one from F1 to F2, of 2.92 Å along [1 0 −1], with its top at 0.84 eV; one from F2 to F4, of 2.83 Å, at 0.96 eV; one from F3 to F2, of 2.96 Å along [102], at 1.19 eV. Those with no finished band include one from F2 to F4, of 4.72 Å, whose roughly relaxed middle lies at 3.00 eV.", "HSE06's barrier was sought only for the easiest path. In the semilocal functional, the easiest path takes 0.74 eV, and joining hops into one network in all three directions takes 2.32 eV, by a calculation that rests partly on structures which only the potential relaxed.", "In the supercell the potential has 0.76 eV for the saddle that limits its own easiest path, and on the same structures, with no atom moved, a second potential, PET-OMat, has 0.79 eV."]}, "run_times": {"this_property": ["HSE06 single point, 18 runs: from 9 s (15 atoms, 20 k-points) to 50 s (74 atoms, 1 k-point, charged cell) on 16 vCPUs, summing to 11 min.", "r²SCAN single point, 13 runs: from 9 s (15 atoms, 20 k-points) to 23 s (74 atoms, 1 k-point, charged cell) on 4 vCPUs (AMD EPYC), summing to 4.3 min.", "The learned potential PET-MAD, relaxations and nudged elastic bands for a vacancy's hops, then single points of the smaller cell in PET-OMat (74 atoms, at least 16 paths, minima and saddles relaxed again with 299 atoms): 32 min on 16 vCPUs (AMD EPYC).", "The learned potential PET-MAD, finite-difference Hessian to precondition DFT's steps, 7 runs (74 atoms): 95 s to 1.9 min each on 4 vCPUs (AMD EPYC), summing to 12 min.", "Together these used 12 vCPU-hours."]}}